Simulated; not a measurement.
{"formula": "MnRh4CuAl2", "space_group": "P4/mmm", "property": "relaxed structure and formation energy", "method": {"name": "r²SCAN", "program": "dft", "known_error": "On magnetic metals in our tests, it missed measured formation enthalpies by 0.08 eV per atom and volumes by 2% on average. Its competing phases and elements may have used any of our builds. Put on one zero, their energies agreed within 0.13 meV per atom in nine of ten, but about one magnetic run in fifty ended in another state."}, "notes": ["A learned potential took the relaxation's first steps, and DFT finished it. No distortion of lower symmetry was looked for, except any that an order of spins or orbitals brings, so the crystal may be unstable against one.", "The hull is built from a list of measured and predicted phases of these elements, in the same method. Most of those were relaxed by a learned potential and then loosely by DFT, which in a few left the potential's cell as it was.", "In our tests the cohesive energies of 22 transition metals missed by 0.4 eV per atom on average, and a compound carries its elements' errors in proportion.", "The states at the Fermi level are averaged over about 0.1 eV.", "A label such as Al1 counts that element's sites, in the structure's order.", "Our list of phases has no other structure of this formula, so none was compared.", "r²SCAN can give a metal moments that are too large, or that the real one lacks, and can choose the wrong order."], "structure": {"cell": {"a": 4.214, "c": 5.961}, "sites": [["Mn", "1a", 0, 0, 0], ["Rh", "4i", 0, 0.5, 0.252], ["Cu", "1d", 0.5, 0.5, 0.5], ["Al", "1b", 0, 0, 0.5], ["Al", "1c", 0.5, 0.5, 0]], "relaxed_in": "r²SCAN", "before_relaxation": {"source": "a calculated one from the Open Quantum Materials Database", "space_group": "P4/mmm", "cell": {"a": 4.243, "c": 6.006}, "sites": [["Mn", "1a", 0, 0, 0], ["Rh", "4i", 0, 0.5, 0.2501], ["Cu", "1d", 0.5, 0.5, 0.5], ["Al", "1b", 0, 0, 0.5], ["Al", "1c", 0.5, 0.5, 0]]}}, "values": {"formation_energy_eV_per_atom": -0.719, "energy_above_hull_meV_per_atom": 10, "cohesive_energy_eV_per_atom": 5.23, "band_gap_eV": 0.0, "states_at_fermi_level_per_eV_per_atom": 0.54, "unenhanced_sommerfeld_coefficient_mJ_per_K2_per_mol_of_atoms": 1.28, "density_g_per_cm3": 9.16, "volume_Å3_per_atom": 13.23, "magnetic_order": "antiferromagnetic", "kind_of_order_is_decided_in_this_method": true, "net_moment_μB_per_formula_unit": 0.0, "dimensions_of_bonding": 3, "is_polar": false, "nearest_neighbours_Å": {"Rh–Al": 2.57, "Rh–Cu": 2.57, "Mn–Rh": 2.59}, "neighbours": {"Mn": "8 Rh at 2.59 Å and 6 Al at 2.98 Å", "Rh": "2 Cu at 2.57 Å, 4 Al (2 at 2.57 and 2 at 2.59 Å), 2 Mn at 2.59 Å and 6 Rh (1 at 2.96, 4 at 2.98 and 1 at 3.00 Å)", "Cu": "8 Rh at 2.57 Å and 6 Al at 2.98 Å", "Al1": "8 Rh at 2.57 Å, 4 Cu at 2.98 Å and 2 Mn at 2.98 Å", "Al2": "8 Rh at 2.59 Å, 4 Mn at 2.98 Å and 2 Cu at 2.98 Å"}, "lowest_mixture_of_other_formulas": [{"formula": "MnRh3Al2", "space_group": "P-3m1", "share_of_atoms": 0.637, "formation_energy_eV_per_atom": -0.97, "structure_is_by_analogy": true}, {"formula": "MnRh7", "space_group": "Fm-3m", "share_of_atoms": 0.15, "formation_energy_eV_per_atom": -0.129, "structure_is_by_analogy": true}, {"formula": "Cu", "share_of_atoms": 0.113}, {"formula": "Rh4CuAl3", "space_group": "R-3m", "share_of_atoms": 0.1, "formation_energy_eV_per_atom": -0.917, "structure_is_by_analogy": true}], "energy_above_that_mixture_meV_per_atom": 10}, "notes_on_the_results": {"notes": ["The formation energy is relative to antiferromagnetic δ-Mn (lower in r²SCAN than its usual form), fcc Rh, fcc Cu and fcc Al."]}, "run_times": {"relaxation_and_ground_state": ["The learned potential PET-OMat, first guess at the structure, which DFT may not use (8 atoms): 7 s on 4 vCPUs (AMD EPYC).", "r²SCAN single point, 8 runs (spin-polarised): from 8 s (8 atoms, 96 k-points) to 26 s (16 atoms, 200 k-points, light settings) on 4 vCPUs (AMD EPYC), summing to 2.4 min.", "r²SCAN single point, 4 runs (16 atoms, spin-polarised): from 12 s (250 k-points, light settings) to 22 s (432 k-points) on 16 vCPUs (AMD EPYC), summing to 60 s.", "r²SCAN relaxation, 2 runs (spin-polarised, 5 steps): 11 s (8 atoms, 392 k-points) and 31 s (16 atoms, 225 k-points) on 16 vCPUs.", "r²SCAN single point with band energies (16 atoms, 432 k-points, bands at 188 k-points, spin-polarised): 38 s on 16 vCPUs (AMD EPYC).", "Together these used 47 vCPU-minutes."]}}